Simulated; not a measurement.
{"formula": "LaCeO2Br2", "space_group": "P4mm", "property": "band gap", "method": {"name": "HSE06, without phonons or spin–orbit coupling", "program": "dft", "known_error": "We have no test on such magnets, and in our tests on 44 magnetic insulators of 3d metals HSE06 missed the measured gap by 0.7 eV on average."}, "notes": ["Whether the gap is direct is judged in the zone of the magnetic cell, which is twice as large as the crystal's primitive cell and folds its bands.", "The remaining notes are on the crystal's structure and ground state.", "r²SCAN leaves the 4f electron of trivalent Ce at the Fermi level, which can make an insulator a metal. A partly filled 4f shell has several states in r²SCAN, and a calculation can end in one that is up to 0.1 eV per atom above the lowest.", "r²SCAN+rVV10 can choose the wrong magnetic order, or give one to a crystal that really has none."], "caution": "The crystal's structure or ground state is in some doubt; see the notes after the results.", "values": {"band_gap_eV": 3.54, "gap_type": "direct", "least_direct_gap_eV": 3.54}, "structure": {"cell": {"a": 4.122, "c": 7.399}, "sites": [["La", "1a", 0, 0, 0], ["Ce", "1b", 0.5, 0.5, 0.321], ["O", "2c", 0.5, 0, 0.1637], ["Br", "1a", 0, 0, 0.5226], ["Br", "1b", 0.5, 0.5, 0.7992]], "relaxed_in": "r²SCAN+rVV10", "starting_structure": "a calculated one from the Open Quantum Materials Database"}, "ground_state": {"method": "r²SCAN+rVV10", "program": "dft", "energy_above_hull_meV_per_atom": 1, "band_gap_eV": 0.8, "magnetic_order": "antiferromagnetic"}, "notes_on_the_results": {"notes": ["The remaining notes are on the crystal's structure and ground state.", "The crystal's strongest bonds, judged by their lengths, formed layers before its relaxation, and now form a three-dimensional network."]}, "run_times": {"this_property": ["HSE06 single point with band energies (12 atoms, 45 k-points, bands at 7 k-points, spin-polarised): 14 min on 16 vCPUs (Intel Xeon)."]}}